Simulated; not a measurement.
{"formula": "Rb5AgPoO2", "space_group": "P4/mmm", "property": "refractive index and optical absorption", "method": {"name": "r²SCAN with spin–orbit coupling, by independent particles, with the shift that would give HSE06's gap without the coupling, and without excitons, local fields or phonons", "program": "dft", "known_error": "In our tests it missed 15 measured gaps of compounds of Tl, Pb or Bi by 0.4 eV on average, mostly too low, and eight refractive indices were 4% too high."}, "notes": ["Each transition is smeared by 0.1 eV, which limits how well an onset is placed.", "The remaining notes are on the crystal's structure and ground state.", "Nearly all the compounds of Po from which the hull is built are copies of like elements' compounds, so a missing competing phase is likelier than usual.", "r²SCAN+rVV10 puts Cu's and Ag's filled d levels too high, so such a compound's gap is typically 0.6 to 1.1 eV too narrow, and can close."], "structure": {"cell": {"a": 5.646, "c": 9.576}, "sites": [["Rb", "1a", 0, 0, 0], ["Rb", "4i", 0, 0.5, 0.2647], ["Ag", "1b", 0, 0, 0.5], ["Po", "1c", 0.5, 0.5, 0], ["O", "2g", 0, 0, 0.2905]], "relaxed_in": "r²SCAN+rVV10", "starting_structure": "a guess, made by putting other elements into another crystal's structure, with its cell estimated from like compounds, by learned potentials and a fit to DFT's volumes"}, "values": {"refractive_index_at_long_wavelengths": 1.89, "electronic_permittivity": 3.59, "refractive_index_at_589_nm": 2.05, "refractive_index_at_589_nm_by_polarisation": {"across c": 2.0, "along c": 2.15}, "birefringence_at_long_wavelengths": 0.102, "birefringence_at_589_nm": 0.146, "abbe_number": null, "onset_of_direct_absorption_at_1_per_μm_eV": 2.37, "onset_above_band_gap_eV": 0.19, "onset_of_direct_absorption_at_10_per_μm_eV": 2.91, "direct_absorption_at_589_nm_per_μm": 0, "efficiency_of_an_ideal_solar_cell_0.5_μm_thick_by_direct_absorption_percent": 13.9}, "ground_state": {"method": "r²SCAN+rVV10", "program": "dft", "energy_above_hull_meV_per_atom": 0, "magnetic_order": "none"}, "notes_on_the_results": {"notes": ["Every transition is moved up by 0.82 eV, which without the coupling would make the least direct gap 2.30 eV, as in HSE06. The coupling narrows r²SCAN's least direct gap by 0.03 eV, to 1.45 eV, which the shift makes 2.27 eV. It narrows r²SCAN's band gap by 0.07 eV, and the same change turns the 2.25 eV in HSE06 into 2.17 eV.", "Some polarisation reaches 1 per μm at 2.32 eV, and at 2.56 eV all of them do, a spread of 0.25 eV. By axis, it is first reached at 2.32 eV across c and 2.56 eV along c.", "Up to 9 eV, the mean ε₂, smoothed by 0.1 eV, has peaks of 1.8 at 3.1 eV, 3.5 at 4.3 eV and 4.0 at 5.5 eV.", "The mean index rises by 0.2015 from 656 to 486 nm, for an Abbe number of 5.2, which doesn't count, since the crystal absorbs at or near those wavelengths.", "Sunlight (AM1.5G) offers 11.1 mA/cm² above the band gap of 2.17 eV, of which a film 500 nm thick on a mirror, with no reflection at its front, absorbs 8.1 by direct transitions. With only the radiative loss of a perfect absorber with that gap, a film's efficiency would be 13.9%.", "Without the coupling, by the same functional and shift, absorption would reach 1 per μm at 2.84 eV, which is 0.59 eV above its band gap of 2.25 eV; the index at 589 nm would be 1.98; a film's efficiency would be 6.2%.", "HSE06's own gap with the coupling is 1.76 eV, where this spectrum takes 2.17."]}, "run_times": {"this_property": ["r²SCAN single point, 2 runs (9 atoms): 9 s (36 k-points) and 27 s (128 k-points) on 4 vCPUs (Intel Xeon).", "r²SCAN single point with band energies, 2 runs (9 atoms, 36 k-points): 23 s (bands at 25 k-points) and 26 s (bands at 43 k-points) on 4 vCPUs (Intel Xeon).", "HSE06 single point with band energies (9 atoms, 75 k-points, bands at 5 k-points): 28 s on 16 vCPUs (Intel Xeon).", "r²SCAN+SOC single point with band energies (9 atoms, 36 k-points, with a search for the band edges over many further k-points): 2.5 min on 16 vCPUs (Intel Xeon).", "r²SCAN+SOC single point with independent-particle optics (9 atoms, 64 k-points, 4,096-point k-mesh for the optics, 106 empty bands): 53 min on 16 vCPUs (Intel Xeon).", "r²SCAN single point with independent-particle optics (9 atoms, 64 k-points, 4,096-point k-mesh for the optics, 53 empty bands): 3.2 min on 16 vCPUs (Intel Xeon).", "r²SCAN single point with independent-particle optics (9 atoms, 75 k-points, 53 empty bands, k·p interpolation between the k-points): 4.4 min on 4 vCPUs (Intel Xeon).", "Together these used 16 vCPU-hours."]}}